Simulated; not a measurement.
{"formula": "Ga2O3", "space_group": "Pna2_1", "property": "piezoelectric response", "method": {"name": "r²SCAN, from the Berry phases and stresses of strained cells, the Born charges and the vibrations at Γ, at 0 K", "program": "dft", "known_error": "In our tests of r²SCAN on three crystals like wurtzite, d₃₃ was 2 to 20% from the measured one, and a soft crystal's coefficients, or those whose electrons' and atoms' parts largely cancel, can be much further off."}, "notes": ["The coefficients are the independent ones of one domain, in Voigt's notation, with x along a and y in the plane of a and b. e is for a held strain, and d for a free crystal.", "The remaining notes are on the crystal's structure and ground state.", "The gap in r²SCAN is typically 20 to 30% too narrow, by our tests."], "caution": "The crystal's structure or ground state is in some doubt; see the notes after the results.", "structure": {"cell": {"a": 5.043, "b": 8.671, "c": 9.285}, "sites": [["Ga", "4a", 0.1788, 0.0319, 0], ["Ga", "4a", 0.1785, 0.3483, 0.2023], ["Ga", "4a", 0.1875, 0.6617, 0.013], ["Ga", "4a", 0.1922, 0.3493, 0.7907], ["O", "4a", 0.021, 0.1675, 0.1422], ["O", "4a", 0.0221, 0.4881, 0.637], ["O", "4a", 0.0272, 0.8247, 0.1306], ["O", "4a", 0.1509, 0.0019, 0.4075], ["O", "4a", 0.1508, 0.6708, 0.375], ["O", "4a", 0.1536, 0.3409, 0.4018]], "relaxed_in": "r²SCAN", "starting_structure": "a calculated one from the Materials Cloud three-dimensional crystals database, as copied in the data set Massive Atomic Diversity"}, "values": {"largest_longitudinal_e_C_per_m2": 0.95, "largest_longitudinal_d_pC_per_N": 7.1, "largest_shear_d_pC_per_N": 15.3, "size_of_hydrostatic_d_pC_per_N": 1.1, "largest_longitudinal_g_mV_m_per_N": 42.5, "largest_thickness_coupling_k2_percent": 2.0, "largest_shear_thickness_coupling_k2_percent": 7.2, "largest_clamped_film_e31f_C_per_m2": 0.85, "largest_harvesting_figure_GPa": 4.5, "e_C_per_m2": {"e15": 0.8, "e24": 0.23, "e31": 0.09, "e32": -0.42, "e33": 0.9}, "d_pC_per_N": {"d15": 15.3, "d24": 2.9, "d31": 0.2, "d32": -3.6, "d33": 4.6}, "elastic_constants_GPa": {"C11": 341, "C12": 167, "C13": 139, "C22": 297, "C23": 138, "C33": 302, "C44": 78.7, "C55": 52.4, "C66": 98.8}}, "ground_state": {"method": "r²SCAN", "program": "dft", "energy_above_hull_meV_per_atom": 16, "magnetic_order": "none"}, "notes_on_the_results": {"notes": ["The longitudinal e is largest in size along (x, y, z) = (0.53, 0.00, 0.85), at +0.95 C/m². Of that, −0.02 comes from the electrons with the atoms held, and +0.97 from the atoms' shifts, to which the vibration at 197 cm⁻¹ (51% O and 49% Ga, by kinetic energy) gives +0.49.", "A plate's most nearly longitudinal thickness vibration has a coupling k² of up to 2.0%, with the plate's normal along (x, y, z) = (0.55, 0.00, 0.83). Along it, the static permittivity with the cell held is 17.8, and the stiffness against stretching is 281 GPa. A shear thickness vibration's k² is up to 7.2%, with the normal along a. Its motion is along (x, y, z) = (0.00, 0.00, 1.00), with an e of 0.80 C/m² in size and a stiffness at zero field of 52.4 GPa. The static permittivity along that normal is 17.8.", "In a film that its substrate holds in the plane, the transverse coefficient e₃₁,f, which is the charge on its faces for a stretch in the plane, is up to 0.85 C/m² in size, with the film's normal along (x, y, z) = (0.35, 0.00, 0.94). With that normal, e₃₁,f is −0.85 C/m² for a stretch along (x, y, z) = (0.00, 1.00, 0.00), against −0.51 for one across that. Of the −0.85, +0.09 comes from the electrons with the atoms held, and −0.94 from the atoms' shifts, to which the vibration at 197 cm⁻¹ (51% O and 49% Ga, by kinetic energy) gives −0.99. The harvesting figure e₃₁,f²/ε is up to 4.5 GPa, with the normal along (x, y, z) = (0.35, 0.00, 0.94), where the film's relative permittivity is 18.2.", "In size, the largest longitudinal d is 7.1 pC/N, along (x, y, z) = (0.73, 0.00, 0.69). The largest voltage coefficient g of a plate with electrodes on its faces, which is d over the free crystal's permittivity, both along its normal, is 42.5 mV m/N, along (x, y, z) = (0.72, 0.00, 0.69). The largest shear coefficient of any cut is 15.3 pC/N in size, with the field along a, and the shear in a plane that contains the field. The hydrostatic coefficient, which is the polarisation that an equal pressure on all sides gives, is 1.1 pC/N in size. For a field along the polar axis, in whichever sense gives the larger result, the least of the three principal strain coefficients is −3.6 pC/N.", "The remaining notes are on the crystal's structure and ground state.", "The crystal lies 16 meV per atom above another structure of this formula, a measured one (COD 2004987) in space group C2/m."]}, "run_times": {"this_property": ["r²SCAN DFPT Γ-point phonons, permittivity and Born charges with their ground state (40 atoms, 24 k-points, further k-points of its own for the field's response): 4.7 min on 16 vCPUs (AMD EPYC).", "r²SCAN single point with Berry-phase polarisation (40 atoms, 45 k-points): 4.0 min on 4 vCPUs (AMD EPYC).", "r²SCAN single point with Berry-phase polarisation, 6 runs (40 atoms, 45 k-points): 89 s to 2.1 min each on 16 vCPUs (AMD EPYC), summing to 9.8 min.", "Together these used 4.1 vCPU-hours."]}}